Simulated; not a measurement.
{"formula": "CaCoGeO4", "space_group": "Pnma", "property": "dielectric response", "method": {"name": "r²SCAN+U (U = 2.3 eV on Co) finite displacements for the vibrations and the Born charges, by forces and Berry phases, and HSE06 perturbation theory for the electronic permittivity, at 0 K, in its magnetic order", "program": "dft", "known_error": "In our tests of this method on magnetic insulators in which HSE06 gave a value, most of them with a U, the electronic permittivity was typically 5% from the measured one (12 crystals, whose mean errors reached 10%), and the static one typically 7% (15, many measured at room temperature, whose mean errors reached 21%)."}, "notes": ["Perturbation theory here doesn't take r²SCAN with spin, so the electronic permittivity is HSE06's, on the same structure.", "The indices and the reflectance, at normal incidence, hold well below the gap and above the vibrations, and the polarisability is by Clausius and Mossotti's relation. A single permittivity is a mean over directions, and the single index and the reflectance follow from the mean electronic permittivity. The principal indices are listed lowest first, and the birefringence is their spread.", "Tensors have x along a and y in the plane of a and b, and a Born tensor is that of the atom at its site's listed position, with a row for each direction of the field. An element's sites are numbered in the structure's order.", "The listed frequencies are harmonic, at Γ and transverse, with each degenerate set given once. Stability away from Γ wasn't calculated.", "The remaining notes are on the crystal's structure and ground state.", "In our tests on oxides, the gap in r²SCAN with a U missed measured ones by 0.5 eV on average, and was about as often too wide as too narrow.", "r²SCAN+U can choose the wrong magnetic order, or give one to a crystal that really has none."], "caution": "The crystal's structure or ground state is in some doubt; see the notes after the results.", "structure": {"cell": {"a": 11.251, "b": 6.399, "c": 5.019}, "sites": [["Ca", "4c", 0.2267, 0.25, 0.4896], ["Co", "4a", 0, 0, 0], ["Ge", "4c", 0.42, 0.25, 0.9239], ["O", "4c", 0.0578, 0.25, 0.7504], ["O", "4c", 0.4202, 0.25, 0.2721], ["O", "8d", 0.1486, 0.5327, 0.2711]], "relaxed_in": "r²SCAN+U (U = 2.3 eV on Co)", "starting_structure": "a calculated one from the Materials Project"}, "values": {"static_permittivity": 7.83, "electronic_permittivity": 3.19, "ionic_permittivity": 4.64, "refractive_index": 1.79, "principal_refractive_indices": [1.729, 1.788, 1.839], "birefringence": 0.109, "reflectance_below_the_gap": 0.08, "electronic_polarisability_Å3_per_formula_unit": 9.1, "static_permittivity_tensor": [[7.66, 0, 0], [0, 8.05, 0], [0, 0, 7.8]], "electronic_permittivity_tensor": [[2.99, 0, 0], [0, 3.2, 0], [0, 0, 3.38]], "born_charges_e": [{"site": "Ca", "mean": 2.45, "tensor": [[2.89, 0, 0.16], [0, 2.34, 0], [-0.02, 0, 2.12]]}, {"site": "Co", "mean": 2.07, "tensor": [[1.58, -0.37, 0.16], [-0.39, 2.3, -0.19], [-0.01, 0.12, 2.32]]}, {"site": "Ge", "mean": 2.95, "tensor": [[2.4, 0, 0.08], [0, 2.96, 0], [-0.07, 0, 3.49]]}, {"site": "O1", "mean": -1.83, "tensor": [[-1.89, 0, 0.03], [0, -1.78, 0], [0.12, 0, -1.81]]}, {"site": "O2", "mean": -1.88, "tensor": [[-1.4, 0, -0.1], [0, -1.69, 0], [-0.12, 0, -2.56]]}, {"site": "O3", "mean": -1.88, "tensor": [[-1.8, 0.26, 0], [0.24, -2.07, -0.05], [-0.08, 0.04, -1.78]]}], "infrared_active_frequencies_cm-1": [89, 131, 137, 151, 167, 173, 185, 186, 197, 215, 236, 251, 258, 270, 280, 315, 320, 330, 337, 342, 348, 365, 392, 403, 421, 429, 429, 439, 693, 699, 730, 735, 741, 758, 759], "permittivity_that_each_adds": [0.01, 0.0, 0.0, 0.09, 0.0, 0.07, 0.0, 0.17, 0.0, 0.02, 0.0, 0.43, 0.06, 0.11, 0.77, 0.07, 0.19, 0.0, 0.09, 0.0, 1.0, 0.41, 0.01, 0.07, 0.4, 0.0, 0.2, 0.0, 0.12, 0.18, 0.03, 0.0, 0.08, 0.01, 0.04], "other_optical_frequencies_cm-1": [66, 114, 117, 129, 134, 135, 143, 155, 175, 182, 200, 217, 218, 230, 230, 248, 251, 262, 275, 279, 279, 284, 289, 296, 341, 348, 353, 360, 361, 369, 390, 419, 462, 463, 469, 478, 486, 667, 670, 698, 704, 705, 731, 733, 757, 769], "highest_polar_longitudinal_frequency_cm-1": 813}, "ground_state": {"method": "r²SCAN+U", "program": "dft", "energy_above_hull_meV_per_atom": 0, "magnetic_order": "ferromagnetic", "kind_of_order_is_decided_in_this_method": false}, "notes_on_the_results": {"notes": ["Of the 4.64 that the ions add to the mean permittivity, 1.00 comes from the vibration at 348 cm⁻¹ (kinetic energy 83% O), 0.77 from that at 280 cm⁻¹ (70% Ca and 25% O) and 0.43 from that at 251 cm⁻¹ (44% Co, 25% Ca, 18% O and 14% Ge). The lowest vibration that adds 0.1 or more is at 186 cm⁻¹ (55% Ca, 20% Co and 18% O), and adds 0.17. The polar vibrations' mean frequency, weighted by what each adds and taken over inverse squares, is 303 cm⁻¹.", "The lowest optical vibration's kinetic energy is 37% Co, 33% Ge and 25% O, and the highest one's 89% O and 10% Ge.", "The structure's symmetry forbids piezoelectricity.", "A comparison in PBEsol, with a U of 3.32 eV on Co, on the crystal relaxed again, gave no result. One of its runs stopped before its end. That relaxation, and any run in PBEsol with phonons or Berry phases, count in this record's times, but not in its values.", "The remaining notes are on the crystal's structure and ground state.", "The magnetic order is undecided, since the lowest states are too close to rank with confidence.", "The gap depends on the order: in r²SCAN+U and on the same k-points, another state, with opposed spins and no net moment, has a gap that is 0.11 eV wider."]}, "run_times": {"this_property": ["r²SCAN+U finite-difference Γ-point phonons with their ground state (28 atoms, 48 k-points, spin-polarised): 16 min on 16 vCPUs (Intel Xeon).", "r²SCAN+U single point with Berry-phase polarisation, 26 runs (28 atoms, 90 k-points, spin-polarised): 37 s to 3.9 min each on 16 vCPUs, summing to 51 min.", "HSE06 single point (28 atoms, 12 k-points, spin-polarised): 4.7 min on 16 vCPUs (AMD EPYC).", "HSE06 DFPT permittivity and Born charges with their ground state (28 atoms, 12 k-points, further k-points of its own for the field's response, spin-polarised): 8.1 min on 32 vCPUs (Intel Xeon).", "PBEsol+U single point, 3 runs (28 atoms, spin-polarised): from 19 s (24 k-points) to 1.8 min (120 k-points) on 4 vCPUs, summing to 2.8 min.", "PBEsol+U search for the lowest filling of the orbitals (28 atoms, 8 k-points, spin-polarised, light settings): 7.4 min on 4 vCPUs (Intel Xeon 6975P-C).", "PBEsol+U relaxation (28 atoms, 24 k-points, spin-polarised, 5 steps): 27 s on 4 vCPUs (AMD EPYC 9R45).", "PBEsol+U single point with band energies, 2 runs (28 atoms, 120 k-points, spin-polarised): 40 s (bands at 4 k-points) and 58 s (bands at 67 k-points) on 4 vCPUs (AMD EPYC).", "PBEsol+U DFPT Γ-point phonons, permittivity and Born charges with their ground state, unfinished (28 atoms, 48 k-points, spin-polarised): 75 min on 16 vCPUs (Intel Xeon).", "Together these used 44 vCPU-hours."]}}